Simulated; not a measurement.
{"film": "amorphous InGaZnO₄ of low density (4.75 g/cm³)", "defect": "two H in an oxygen vacancy", "series": "Pairs of H in oxygen vacancies in amorphous InGaZnO₄ of low density (4.75 g/cm³), from site to site", "method": "Plane-wave PAW DFT in our DFT code, at the one k-point (¼, ¼, ¼) and at the film's own fixed lattice. r²SCAN found the structures, with the middle of a smooth cutoff at 330 eV in the searches and then at 540 eV. HSE06, DD-PBE0 and HISS are single points at those structures, at 510 eV. DD-PBE0 has 1/ε∞ = 0.337 of exact exchange, by the film's calculated ε∞, and HISS is a double range-separated hybrid. An even number of electrons was relaxed without spin, and then tested for a lower magnetic state in r²SCAN, but in the hybrids only at saddles with a narrow gap. \"HSE06, relaxed\" is no single point, but has each structure converged again in HSE06. At each charge DFT relaxed starting structures about the site, and for a full shell that stayed there a learned potential proposed more. The lowest form at the site was taken, which needn't be the lowest in the cell. Where hops were searched, it then settled, step by step, into any lower minimum that it reaches with its electrons kept, either over less than 0.2 eV or, if that minimum is no hop away, by a way no higher than its lowest hop. Values are for the settled form unless they say otherwise. At charge 0 only forms with both H on metals were searched, and others may lie lower. At +2, which was searched less widely, the pair is H₂, or one H on metal with a hydroxyl near it. A formation energy has the Fermi level at the conduction edge, counts O from ½O₂ and H from ½H₂ at rest, and has Kumagai and Oba's correction for a charge's images. A level (q/q′) is the Fermi level at which those charges tie. Levels are counted from the same method's conduction edge in the perfect cell, with its atoms at rest, so a negative one is in the gap and a positive one in the band. That edge is at Γ, from a 2×2×2 mesh. Electrons that spread over more than a quarter of the atoms are the band's, and give no value. Atoms' shares and charges, lengths and harmonic wavenumbers are r²SCAN's. A free energy adds the ideal gas and three modes for each atom that comes or goes, and no other change in the film's vibrations or edges. To see whether the glass itself had relaxed, each full shell's form was undone, with any missing O put back in the best of up to 25 holes. A form one hop away wasn't, and may include such a gain. It's the end of one of the lowest few hops, and others may end lower. In, Ga and Zn count as bonded to O within 2.65, 2.35 and 2.5 Å, and to H within 2.45, 2.2 and 2.25. A bond to O is broken or made if it passes that by 0.15 Å on both sides. Coordinates are in Å from the O, the vacant site, the H or the middle of two H.", "film's_making": "The film is modelled by 8 cubic, periodic and stoichiometric cells of 168 atoms, with no surface and no hydrogen of their own. A learned potential cooled each from a melt, at 10 K/ps from 1,900 to 700 K, in a swollen box that it then released, which left it less dense, with wider voids. r²SCAN relaxed the cells to zero pressure, though a cube keeps a shear stress of about 1 GPa, and aged them: it put a vacancy (neutral, and +2) or a proton at each O, or a hydride beside each metal atom, relaxed, undid that and relaxed again, and kept any form that was over 0.04 eV lower with no O–O or metal–metal bond. A wider search can still find lower ones. A sputtered or ALD film isn't made so, and its structure may differ.", "known_errors": "At 34 sites r²SCAN's search was repeated with twice the effort and another seed. Of their 60 forms, 49 kept their energy within 0.05 eV. Seven came out lower, by up to 0.4 eV (about 30% of r²SCAN's gap), and four higher, by up to 0.75. Forms in five compositions were relaxed again in cells eight times as large, in r²SCAN at the lower cutoff and with no new search. Some bare vacancies then gave their electrons to the band, and fell by 0.4 to 1.5 eV (30% of r²SCAN's gap or more), so the small cell can hold forms that a film wouldn't. They were all three neutral ones whose filled level lay within 0.3 eV of the conduction edge, three of 13 from there to 0.7, and seven of nine at +1 within 0.6, but none of 13 deeper forms. With electrons kept at the defect, 39 levels moved by 0.05 eV (root mean square; 4% of that gap), and 81 formation energies by 0.06, but 20 others, in which more than five atoms move over 0.5 Å, by 0.18 (15%). At the same structures, 16 r²SCAN levels differed in VASP by 0.04 eV, and 40 formation energies by 0.07 (root mean squares; 3 and 5% of the gap). From each method's conduction edge, 29 levels lay on average 0.57 eV higher in r²SCAN than in the RPA with G₀W₀'s edge, and 0.40 higher in HSE06 (19 and 14% of G₀W₀'s gap). DD-PBE0's and HISS's differed from the RPA's by 2 and 5% of it (root mean squares), though their gaps are 17% wider.", "lab_check": "We found no measured thermodynamic level or formation energy of this defect in an amorphous film, so those and their trends with composition are unchecked. HSE06's gap of amorphous InGaZnO₄ is 21% under measured ones, and DD-PBE0's and HISS's are 8 to 9% over.", "cell": {"atoms": "In24 Ga24 Zn24 O96", "side_Å": 13.74, "film's_density_g/cm³": 4.75}, "site": "cell 7, site 148 (InGaZn), an O that was chosen at random, apart from its cell's others", "that_O_in_the_perfect_film": {"its_metals_(and_how_many_O_each_has)": "Ga at 1.83 Å (4 O), Zn at 2.00 Å (4 O), In at 2.06 Å (5 O)", "Bader_charge_e": -1.28, "electron's_potential_energy_over_the_mean_at_O_eV": -0.08, "atoms_within_3.5_Å_xyz": "O 0.00 0.00 0.00; Ga -1.72 -0.63 -0.11; Zn 1.44 -0.35 1.34; In 1.26 0.48 -1.56; O 0.47 -1.90 2.19; O -1.67 -2.44 0.46; O -2.38 -0.27 -1.82; Ga 0.11 -2.96 0.68; O 2.45 1.76 -0.37; O 1.07 -2.81 -0.86; O -0.02 -0.77 -3.15; O 1.76 1.03 2.63; O -3.28 0.02 0.63; O 3.09 -1.19 0.81"}, "cell's_gap_eV": {"r²SCAN": 1.6, "HSE06": 2.69, "DD-PBE0": 4.22, "HISS": 3.55, "HSE06, relaxed": 2.76}, "calculated_static_permittivity_in_the_correction": 8.0, "charges": [{"charge": "+2", "starting_structures": "31, of which 2 went to another place or bonding", "hydrogen_is": "one H on metal and a hydroxyl", "hydrogen": [{"nearest_O_Å": 2.664, "its_metals": "Ga at 1.64 Å (3 O), In at 2.11 Å (4 O)", "other_H_Å": 2.967, "Bader_charge_e": -0.44}, {"nearest_O_Å": 0.964, "next_O_Å": 3.01, "between_those_O_Å": 3.06, "nearest_O's_metals": "Ga at 1.88 Å (3 O), In at 2.21 Å (6 O)", "other_H_Å": 2.967, "Bader_charge_e": 0.61}], "from_the_chosen_site_Å": 1.66, "film's_change": {"furthest_move": "O by 0.65 Å", "move_over_0.5_Å": "3 O, 1 In and 1 Zn", "bonds_broken": "1 In–O and 2 Ga–O"}, "H's_wavenumbers_cm⁻¹": [3796, 1512, 959, 862, 617, 528], "formation_energy_eV": {"r²SCAN": 3.72, "HSE06": 3.95, "DD-PBE0": 5.22, "HISS": 4.78, "HSE06, relaxed": 3.98}, "of_which_the_images'_correction_in_r²SCAN_eV": 0.58, "to_add_for_a_free_energy_eV": {"for its O, against 0.2 bar of O₂": {"100 °C": -0.39}, "for its H, against 0.05 bar of H₂": {"100 °C": 0.74}, "note": "Those two gases can't be in equilibrium together. In H₂, water sets a far lower potential for O, which wasn't calculated."}}, {"charge": "+1", "starting_structures": "2, of which 1 trapped their charge elsewhere in the film and 1 gave electrons to the conduction band", "no_form": "r²SCAN found none here, and the hybrids weren't tried."}, {"charge": "0", "starting_structures": "39", "hydrogen_is": "two H on metals", "hydrogen": [{"nearest_O_Å": 2.726, "its_metals": "Ga at 1.53 Å (3 O)", "other_H_Å": 2.005, "Bader_charge_e": -0.36}, {"nearest_O_Å": 2.729, "its_metals": "In at 1.75 Å (4 O), Zn at 1.76 Å (3 O)", "other_H_Å": 2.005, "Bader_charge_e": -0.39}], "from_the_chosen_site_Å": 0.36, "film's_change": {"furthest_move": "O by 0.36 Å"}, "atoms_within_3.5_Å_xyz": "H -0.84 0.27 0.48; H 0.84 -0.27 -0.48; Ga -1.85 -0.62 -0.24; Zn 1.76 -0.53 1.00; In 1.61 0.41 -1.90; O 0.61 -1.95 1.79; O -1.62 -2.49 0.19; O 1.85 0.91 2.24; Ga 0.17 -3.04 0.32; O -2.32 -0.39 -2.04; O 2.67 1.79 -0.74; O 1.16 -2.88 -1.20; Zn -1.21 -1.75 2.75", "H's_wavenumbers_cm⁻¹": [2049, 1710, 996, 675, 567, 480], "formation_energy_eV": {"r²SCAN": 3.92, "HSE06": 3.79, "DD-PBE0": 3.81, "HISS": 3.96, "HSE06, relaxed": 3.78}, "a_lower_form_one_hop_away": {"hop": "from two H on metals to H₂", "barrier_in_r²SCAN_eV": 1.08, "formation_energy_eV": {"r²SCAN": 3.84, "HSE06": 3.72, "DD-PBE0": 3.89, "HISS": 4.12, "HSE06, relaxed": 3.72}}, "to_add_for_a_free_energy_eV": {"for its O, against 0.2 bar of O₂": {"100 °C": -0.39}, "for its H, against 0.05 bar of H₂": {"100 °C": 0.63, "250 °C": 0.86}, "note": "Those two gases can't be in equilibrium together. In H₂, water sets a far lower potential for O, which wasn't calculated."}}], "level_(+2/0)_from_the_conduction_edge_eV": {"r²SCAN": 0.1, "HSE06": -0.08, "DD-PBE0": -0.71, "HISS": -0.41, "HSE06, relaxed": -0.1}, "that_level_with_the_lower_forms_one_hop_away_eV": {"r²SCAN": 0.06, "HSE06": -0.11, "DD-PBE0": -0.67, "HISS": -0.33, "HSE06, relaxed": -0.13}, "stable_charge_at_the_conduction_edge,_before_any_hop": {"r²SCAN": "+2", "HSE06": "0", "DD-PBE0": "0", "HISS": "0", "HSE06, relaxed": "0"}, "those_methods_agree_on_it": false, "formation_energy_of_this_site's_vacancy_with_no_H,_before_any_settling_elsewhere,_by_charge_eV": {"+2": {"r²SCAN": 4.4, "HSE06": 4.57, "DD-PBE0": 5.83, "HISS": 5.44, "HSE06, relaxed": 4.62}, "0": {"r²SCAN": 3.92, "HSE06": 3.77, "DD-PBE0": 3.93, "HISS": 4.18, "HSE06, relaxed": 3.77}}, "energy_of_filling_it_from_H₂,_for_each_H,_with_electrons_at_the_conduction_edge_eV": {"from charge 0 to 0": {"r²SCAN": 0.0, "HSE06": 0.01, "DD-PBE0": -0.06, "HISS": -0.11, "HSE06, relaxed": 0.01}, "from charge +2 to 0": {"r²SCAN": -0.24, "HSE06": -0.39, "DD-PBE0": -1.01, "HISS": -0.74, "HSE06, relaxed": -0.42}}, "note_on_the_runs": "A run of rough relaxations has up to four, with the time of all and the steps of the longest.", "run_times": ["rough r²SCAN relaxations of a search, in our DFT code, 28 runs (168 to 169 atoms): 84 to 1,139 s each on 8 vCPUs (AMD EPYC).", "relaxations with a learned potential, and not DFT, 2 runs (169 atoms): 5 to 6 s each on one shared H100.", "r²SCAN relaxation and single point, in our DFT code, 2 runs (169 atoms): 242 to 261 s each on 8 vCPUs (AMD EPYC).", "single points in HSE06, DD-PBE0, HISS, with the search for lower states, in our DFT code, 3 runs (168 to 169 atoms): 42 to 47 s each on one H200.", "HSE06 relaxation and single point, in our DFT code, 3 runs (168 to 169 atoms): 26 to 30 s each on one H200.", "r²SCAN force constants by finite differences, in our DFT code, 3 runs (168 to 169 atoms): 261 to 931 s each on 8 vCPUs (AMD EPYC).", "the molecule O₂ in each method, in our DFT code (2 atoms): 75 s on one H200.", "the molecule H₂ in each method, in our DFT code (2 atoms): 55 s on one H200.", "rough r²SCAN relaxations of a search, in our DFT code (168 atoms): 10 s on one H200.", "r²SCAN relaxation and single point, in our DFT code (168 atoms): 15 s on one H100.", "single points in r²SCAN, HSE06, DD-PBE0, HISS, with the search for lower states, in our DFT code (168 atoms): 132 s on one H200.", "single points in HSE06, with the search for lower states, in our DFT code (168 atoms): 40 s on one H200."]}